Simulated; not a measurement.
{"formula": "Ti2GeSi3", "space_group": "C222_1", "property": "dilute substitutional solute", "of": {"solute": "Fe"}, "method": {"name": "r²SCAN supercell, relaxed in a fixed cell and corrected for its strain", "program": "dft", "known_error": "In pure non-magnetic metals, plain r²SCAN missed 22 measured heats of solution by 0.13 eV on average and up to 0.5, 32 changes of volume by 0.6 Å³ and up to 3.8, with transition metals' the worst, and 18 bindings with a vacancy by 0.07 eV and up to 0.2, and all three heats at saturation were 0.3 to 0.7 eV too high; no compound was checked."}, "notes": ["One atom of Fe took the place of one of Ti or Ge or Si in a supercell of 48 atoms that repeats every 9.6 Å, and the atoms were relaxed in the fixed cell. Each of five unlike sites was calculated.", "No site between the atoms was calculated. Each relaxation kept its starting symmetry, so a lower form with less would have been missed. Zero-point motion and the entropy of vibrations are left out.", "An element's sites are numbered in the order in which the structure lists them."], "values": {"replaces": "Ti", "site": ["Ti", "4b", 0, 0.751, 0.25], "heat_of_solution_from_its_element_eV": 0.57, "chemical_potential_of_the_replaced_atom_for_that_heat_from_its_element_eV": -1.54, "heat_of_solution_at_saturation_eV": 1.32, "change_of_volume_Å3_per_solute_atom": -5.4, "solute_moment_μB": 2.4}, "structure": {"cell": {"a": 4.843, "b": 8.335, "c": 8.581}, "sites": [["Ti", "4a", 0.2472, 0, 0], ["Ti", "4b", 0, 0.751, 0.25], ["Ge", "4b", 0, 0.4146, 0.25], ["Si", "4b", 0, 0.0873, 0.25], ["Si", "8c", 0.244, 0.1638, 0.4968]], "relaxed_in": "r²SCAN", "starting_structure": "an ordered model of a disordered alloy, made by putting other elements into a structure from the Materials Project or the Crystallography Open Database and relaxing it with the learned potential PET-OMat"}, "ground_state": {"method": "r²SCAN", "program": "dft", "energy_above_hull_meV_per_atom": 65, "magnetic_order": "none"}, "notes_on_the_results": {"notes": ["Its heat of solution on Ti2 is 0.57 eV, counted from ferromagnetic bcc Fe (space group Im-3m). That is for the growth of the host that favours the solute most, with a chemical potential, counted from the element at 0 K, of −1.54 eV for Ti, in equilibrium with elemental Ge and solid TiSi₂ from the Materials Project. It would be 0.60 eV on Ti1, 1.09 eV on Ge, 1.36 eV on Si1 and 1.37 eV on Si2, in the growth that favours each. At saturation the heat on Ti2 is 1.32 eV, with chemical potentials, counted from the elements at 0 K, of −0.75 eV for Fe and −1.54 eV for Ti, in equilibrium with elemental Ge, solid TiSi from the Materials Project and solid FeSi₂ from the Materials Project. The higher that is, the less dissolves. The host lies 65 meV per atom above its competing phases, which set the chemical potentials. Its own atoms' are on average that much higher, and one element's may be several times that, which would shift the heats. r²SCAN puts the magnetic metal Fe too low in energy beside many of its compounds, so a heat that is counted from it may be some tenths of an eV too high, above all where the solute loses its moment.", "Relaxing moves the nearest atoms: 7 Si by 0.01 Å inwards on average; 3 Ge by 0.02 Å outwards on average. By the cell's stress and the host's bulk modulus, each atom of Fe would shrink the crystal by 5.4 Å³, or 38% of a mean atom's volume. For the fixed cell's strain, 0.01 eV has been taken off its energy there. The Fe has a moment of 2.36 μB. A real solute's may fluctuate or be screened, which this calculation can't show, and its size and heat depend on it. The cell has a net moment of 1.90 μB, along the solute's."]}, "run_times": {"this_property": ["Choice of a supercell: 3 s on 16 vCPUs (AMD EPYC).", "r²SCAN single point, 13 runs: from 13 s (12 atoms, 864 k-points) to 8.2 min (48 atoms, 6×6×6 k-mesh, spin-polarised) on 16 vCPUs (AMD EPYC), summing to 34 min.", "r²SCAN relaxation in a fixed cell, 15 runs (48 atoms, 3×3×3 k-mesh): from 26 s (4 steps) to 2.5 min (spin-polarised, 6 steps) on 16 vCPUs (AMD EPYC), summing to 16 min.", "Together these used 13 vCPU-hours.", "Its runs, timed or not, include those on the perfect crystal, but not any shared ones behind its elements' energies and its competing phases."]}}